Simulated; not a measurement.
{"formula": "Bi3CrO7", "space_group": "C222_1", "property": "Bader charges", "method": {"name": "r²SCAN+U (U = 1 eV on Cr), with Bader's analysis of the density", "program": "our DFT code", "known_error": "In our tests on over 100 crystals, our DFT code's and VASP's mean charges of an element differed by 0.01 e in the median, and by about 0.3 e at most, in perchlorates, where our DFT code's match a calculation with all the electrons."}, "notes": ["Sites are numbered by element in the order of the structure's list, and are given only where an element's atoms differ by 0.05 e or more.", "A Bader charge is not an oxidation state: in a salt it's usually smaller, and in an alloy it also counts how the atoms share the space.", "Our own script averages the atoms' charges, and gives any maximum of the density on a bond between two like atoms of a non-metal or metalloid to those atoms.", "The values leave out spin–orbit coupling.", "The remaining notes are on the crystal's structure and ground state.", "r²SCAN+U can choose the wrong magnetic order, or give one to a crystal that really has none."], "caution": "The crystal's structure or ground state is in some doubt; see the notes after the results.", "structure": {"cell": {"a": 7.691, "b": 10.467, "c": 7.369}, "sites": [["Bi", "4a", 0.0431, 0, 0], ["Bi", "8c", 0.232, 0.2688, 0.7603], ["Cr", "4a", 0.5035, 0, 0], ["O", "4b", 0, 0.1425, 0.25], ["O", "4b", 0, 0.5567, 0.25], ["O", "4b", 0, 0.8562, 0.25], ["O", "8c", 0.1789, 0.3702, 0.0391], ["O", "8c", 0.1985, 0.3797, 0.4648]], "relaxed_in": "r²SCAN+U (U = 1 eV on Cr)", "starting_structure": "a calculated one from the Alexandria database"}, "values": {"mean_charges_e": {"Bi": 2.08, "Cr": 2.01, "O": -1.18}, "charges_of_unlike_sites_e": {"Bi1": 1.96, "Bi2": 2.14, "O1": -1.23, "O2": -1.11, "O3": -1.23, "O4": -1.15, "O5": -1.19}, "mean_basin_volumes_Å3": {"Bi": 16.3, "Cr": 7.4, "O": 13.1}}, "ground_state": {"method": "r²SCAN+U", "program": "our DFT code", "energy_above_hull_meV_per_atom": 119, "magnetic_order": "antiferromagnetic"}, "notes_on_the_results": {"notes": ["The remaining notes are on the crystal's structure and ground state.", "In its magnetic order, a distortion shifts atoms by up to 0.06 Å, which is averaged out in the structure that is given.", "The ground state's band edges weren't searched for again with spin–orbit coupling, so its gap with that may be too wide.", "In our tests on oxides of tetravalent or pentavalent Cr, so narrow a gap in r²SCAN with a U was typically a quarter of HSE06's. So it may be several times too narrow, though the only one that we could set against measurement was too wide."]}, "run_times": {"this_property": ["Our DFT code, r²SCAN+U single point with Bader charges (44 atoms, 192 k-points, spin-polarised): 17 min on 16 vCPUs (AMD EPYC)."]}}